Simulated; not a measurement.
{"formula": "Sc5Zr4Ag", "space_group": "P4/mmm", "property": "magnetic moments under pressure", "method": {"name": "r²SCAN, from cells of slightly less and more volume with the shape and atoms relaxed, at 0 K", "program": "dft", "known_error": "In our tests of r²SCAN on three strongly magnetic metals, the net moment's fall with pressure was within 12% of the measured one in two of them, but three times too small in YFe₂, and in 29 crystals whose d ln m/d ln V was 1 or more, another meta-GGA found no magnetic order in half, and typically differed by a factor of two in the rest."}, "caution": "The crystal's structure or ground state is in some doubt; see the notes after the results.", "structure": {"cell": {"a": 3.226, "c": 22.099}, "sites": [["Sc", "1a", 0, 0, 0], ["Sc", "2g", 0, 0, 0.2066], ["Sc", "2g", 0, 0, 0.4125], ["Zr", "2h", 0.5, 0.5, 0.1036], ["Zr", "2h", 0.5, 0.5, 0.312], ["Ag", "1d", 0.5, 0.5, 0.5]], "relaxed_in": "r²SCAN", "starting_structure": "a calculated one from the Alexandria database"}, "values": {"log_moment_slope_with_log_volume": 4.54, "hydrostatic_bulk_modulus_GPa": 72.8}, "ground_state": {"method": "r²SCAN", "program": "dft", "energy_above_hull_meV_per_atom": 55, "magnetic_order": "ferrimagnetic", "kind_of_order_is_decided_in_this_method": false}, "notes_on_the_results": {"notes": ["With 2% less and more volume (steps of 0.02 in ln V), and the shape and atoms relaxed, in the same magnetic order, the pressure changes by +1.50 and −1.41 GPa, which is a bulk modulus of 72.8 GPa. Each 1% of volume changes a by 0.34% and c by 0.32%.", "The integral of the spin density's size, which is 0.22 μB per atom, changes by −10.65% when squeezed and by +7.51% when stretched, so d ln m/d ln V is 4.54. The net moment changes by −0.019 and +0.012 μB per formula unit.", "The remaining notes are on the crystal's structure and ground state.", "DFT often gives a metal weak moments that the real one lacks, so this one's may not be real."]}, "run_times": {"this_property": ["r²SCAN relaxation in a fixed cell, 5 runs (10 atoms, 484 k-points, spin-polarised): from 32 s (1 step) to 60 s (3 steps) on 16 vCPUs (AMD EPYC), summing to 4.0 min."]}}